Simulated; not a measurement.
{"series": "the O 1s line of O that is bonded to three Mo and one Al at an interface, from that of the amorphous Al₂O₃ there, by the stack", "what_changes": "the stack, and the atom's own place and strain", "about": "These values are gathered from the members' own records, and the series may have further members that aren't given here. A pair of members is compared in the methods that have both. The methods disagree on it if two put it in opposite orders, each by more than any stated margin, and it's otherwise too close to tell if one is within that margin. Signs are counted likewise. A percentage is null where the mean size is within the margin. Agreement between methods doesn't show that they're right.", "quantities": [{"quantity": "its shift, in eV", "methods_and_checks": ["XPS binding energies by ΔSCF in VASP 6.6.1, with plane waves to 420 eV and PAW potentials, in the meta-GGA r²SCAN, the meta-GGA LAK and the GGA PBEsol, each self-consistent. A binding energy is the total energy with one core electron taken from one atom, less the ground state's, with the atoms held. The valence electrons relax about the hole. The hole is spherical and has no spin, and the other core electrons are frozen, so there are no multiplets, spin–orbit splittings, satellites or widths. The structures were relaxed beforehand in our DFT code's r²SCAN. The runs have the one k-point (¼, ¼, 0), 0.2 eV of Gaussian smearing and no spin. The electron goes to the Fermi level, so the cell stays neutral. The hole's periodic images are removed by this study's own model of a Gaussian charge between grounded plates, with the oxide's calculated optical permittivity. The metal's electrons screen the hole, partly on its own atom, whose gain is counted in the bands within about 1 eV of the Fermi level. Holes are made only in the metal and within about 5.5 Å of it, since in so small a cell a further one and its images can pull the oxide's conduction band down to the Fermi level. Each binding energy is calculated as a difference from the same line in a gas, and put on an absolute scale by the measured O 1s at 539.9 eV in H₂O (as given in Huang, J. Chem. Theory Comput., 20, 7990, 2024). A shift uses no measured value. Against measurements, this study's HSE06 values (r²SCAN's at metals) were off on average by 0.32 eV (28.4%) in 55 shifts of atoms at interfaces or defects (with the right sign in 50 of the 51 of 0.3 eV or more), 0.33 eV (12.1%) in 16 shifts between layers (with the right sign in 16 of the 16 of 0.3 eV or more) and 0.42 eV (42% of a typical shift of 1 eV) in 38 lines counted from another element's or from a metal's Fermi level. Our marks are 25% with nine right signs in ten for each of the first two groups, and 0.5 eV for the third. By those, the first misses. Without GeO₂'s values, whose miss led us to change Ge's PAW file, the first group was 0.29 eV (26.6%) off, and the first misses. 49 more measured values have no calculated one. A measured peak's assignment to a bonding is itself often inferred, and some were measured on another shell, as Ga's and Ge's 3d. Of the shifts in the first two groups, O's 12 were 0.50 eV (32.1%) off. As a test of the frozen core, HSE06's shifts between gas molecules were set against all-electron ΔSCF in PySCF: O 1s was, on average over 15 shifts, 0.02 eV (1%) off. Each value is one atom's, in one small model, and atoms of one bonding differ by a few tenths of an eV in a glass. The core is frozen but for the hole."], "members": [{"member": "O202 in a stack of amorphous Al₂O₃ between Mo(110) electrodes, 1.3 Å outside the electrode's outer plane at interface 2", "note": "At a gate the oxide's mean line has the screening of up to three holes, which the metal screens unevenly, so it's uncertain by a few tenths of an eV.", "r²SCAN": -0.4}, {"member": "O237 in a stack of amorphous Al₂O₃ between Mo(110) electrodes with 6.2 more O per nm², 1.2 Å outside the electrode's outer plane at interface 2", "note": "At a gate the oxide's mean line has the screening of up to three holes, which the metal screens unevenly, so it's uncertain by a few tenths of an eV.", "r²SCAN": -1.04, "LAK": -1.2, "PBEsol": -0.8}]}]}